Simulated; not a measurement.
{"formula": "NiF3", "space_group": "C2/m", "property": "orbital make-up of the electronic states", "method": {"name": "r²SCAN+U+rVV10 (U = 2.4 eV on Ni), with Löwdin's projections of the states", "program": "our DFT code", "known_error": "In our tests on eleven compounds of Cr to Ni, VASP's U, which acts on other orbitals than our DFT code's, gave the d states 1 to 9 points more of the valence edge, in one made the lowest empty state another band's, and moved the d states' centre up by up to 0.4 eV and the anion's p down by up to 0.6 in the five where those were compared, while another choice of orbitals often changes a share by 10 to 60% of itself."}, "notes": ["Our DFT code projects the states on free atoms' orbitals, made orthogonal by Löwdin's method, and our own script averages over energy, so counts and shares are approximate.", "A shell's centre is the mean energy of the middle 80% of its filled states, over all its element's atoms, and its marks are the means around their 10% and 90% points. Its count includes its share of the bonds, so a formally empty shell has one too.", "What a shell has below the lowest energy that is counted, as in the 2s bands of N, O and F, is left out, so its count can be short.", "Energies are from the valence-band top, and states are counted down to −12 eV. A shell may have gaps between its marks, so its centre is a mean and needn't be a level. Weight in a distant band can pull a mark far out, and the centre too.", "The U lowers the filled states of the shell that it acts on and raises the empty ones, so these figures depend on its size.", "The shares of the highest filled and the lowest empty state are means over any states that are degenerate with them. Those within 0.3 eV can differ, since a flatter band nearby can outweigh that state.", "The rest of the states lies in shells that aren't named, such as most elements' outer s, or in no orbital, as between the atoms. Most metals' empty p shells aren't projected on, so their neighbours' counts and shares take in part of that weight.", "The remaining notes are on the crystal's structure and ground state.", "In our tests on five chlorides and bromides, the gap in r²SCAN with a U was up to 1.5 eV too narrow. We have tested no fluoride, whose gap may be several eV too narrow.", "r²SCAN+U+rVV10 can choose the wrong magnetic order, or give one to a crystal that really has none."], "caution": "The crystal's structure or ground state is in some doubt; see the notes after the results.", "structure": {"cell": {"a": 5.097, "b": 8.31, "c": 4.79, "beta": 114.58}, "sites": [["Ni", "4g", 0, 0.1675, 0], ["F", "4i", 0.2215, 0, 0.2314], ["F", "8j", 0.2472, 0.3189, 0.2284]], "relaxed_in": "r²SCAN+U+rVV10 (U = 2.4 eV on Ni)", "starting_structure": "a guess, made by putting other elements into a known structure and scaling its cell"}, "values": {"filled_shells": {"Ni 3d": {"electrons_per_atom": 7.9, "centre_eV": -3.05, "lower_mark_eV": -5.4, "upper_mark_eV": -0.8}, "F 2p": {"electrons_per_atom": 5.5, "centre_eV": -2.76, "lower_mark_eV": -5.1, "upper_mark_eV": -0.8}}, "shares_within_0.3_eV_of_the_valence_band_top_percent": {"F 2p": 66, "Ni 3d": 33, "the rest": 1}, "shares_within_0.3_eV_of_the_conduction_band_bottom_percent": {"Ni 3d": 52, "F 2p": 45, "the rest": 2}, "shares_of_the_highest_filled_state_percent": {"F 2p": 67, "Ni 3d": 32, "the rest": 1}, "shares_of_the_lowest_empty_state_percent": {"Ni 3d": 55, "F 2p": 43, "the rest": 2}}, "ground_state": {"method": "r²SCAN+U+rVV10", "program": "our DFT code", "energy_above_hull_meV_per_atom": 79, "magnetic_order": "antiferromagnetic"}, "notes_on_the_results": {"notes": ["The remaining notes are on the crystal's structure and ground state.", "The crystal lies 79 meV per atom above another structure of this formula, one from the Materials Project in space group R-3.", "The electrons with a U may settle in several states, and this is the lowest that a search found in this cell."]}, "run_times": {"this_property": ["Our DFT code, r²SCAN+U+rVV10 single point with density of states (16 atoms, 108 k-points, 1,092-point k-mesh for the density of states, spin-polarised): 69 s on 16 vCPUs (AMD EPYC)."]}}